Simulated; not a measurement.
{"formula": "V2IBr5", "space_group": "P1", "property": "magnetic ground state among collinear orders", "method": {"name": "r²SCAN+U+rVV10 (U = 1 eV on V)", "program": "dft", "known_error": "On oxides and halides with a U in our tests, it told rightly whether a magnet has a net moment or is an antiferromagnet in 158 of 184, missed measured ordered moments by 0.3 μB on average, and gave an order to 10 of 11 that really have none. Its competing phases and elements may have used any of our builds. Put on one zero, their energies agreed within 0.13 meV per atom in nine of ten, but about one magnetic run in fifty ended in another state."}, "notes": ["The moments are spins alone, and a site's is that within a sphere whose radius is about 0.4 of its atom's shortest bond.", "A label such as V1 counts that element's sites, in the structure's order.", "The values with spin–orbit coupling rest on a further run, with no atom moved and the spins started along c. All the others leave it out.", "In our tests on five chlorides and bromides, the gap in r²SCAN with a U was up to 1.5 eV too narrow.", "With a U, an order of the d orbitals can distort a crystal far more than it really does."], "caution": "Some of these results are doubtful; see the notes after them.", "values": {"magnetic_order": "antiferromagnetic", "kind_of_order_is_decided_in_this_method": true, "net_moment_μB_per_formula_unit": 0.0, "site_moments_μB": {"V1": [1.8, -1.8], "V2": [1.82, -1.82]}, "with_spin_orbit": {"sizes_of_spin_moments_μB": {"V": 1.81}}, "without_it_on_the_same_k_points": {"sizes_of_spin_moments_μB": {"V": 1.81}}, "list_of_orders": [{"order": "the ground state's order (spins opposed in all of the V–V pairs at 3.11 Å, all at 3.15 Å and half at 6.59 Å)", "energy_meV_per_magnetic_atom": -27}, {"order": "spins opposed in none of the V–V pairs at 3.11 Å, none at 3.15 Å and half at 6.59 Å", "energy_meV_per_magnetic_atom": -0.3}, {"order": "parallel spins", "energy_meV_per_magnetic_atom": 0}, {"order": "spins opposed in none of the V–V pairs at 3.11 Å, none at 3.15 Å and all at 6.59 Å", "energy_meV_per_magnetic_atom": 0.9}]}, "structure": {"cell": {"a": 6.264, "b": 6.576, "c": 6.584, "alpha": 118.43, "beta": 90.86, "gamma": 90.09}, "sites": [["V", "1a", 0, 0, 0], ["V", "1a", 0.4955, 0.9993, 0.0002], ["I", "1a", 0.7441, 0.3336, 0.333], ["Br", "1a", 0.243, 0.9877, 0.3003], ["Br", "1a", 0.2477, 0.2998, 0.9892], ["Br", "1a", 0.2516, 0.6976, 0.698], ["Br", "1a", 0.747, 0.7007, 0.0082], ["Br", "1a", 0.7521, 0.0084, 0.701]], "relaxed_in": "r²SCAN+U+rVV10 (U = 1 eV on V)", "starting_structure": "a calculated one from the Open Quantum Materials Database"}, "ground_state": {"method": "r²SCAN+U+rVV10", "program": "dft", "energy_above_hull_meV_per_atom": 41}, "notes_on_the_results": {"notes": ["By their coarse meshes of k-points, the list's energies can be several meV off.", "The crystal's structure is within 0.1 Å of space group Cm.", "The crystal's relaxation began in space group Amm2 with 8 atoms in the primitive cell, and didn't keep that symmetry.", "Spins are opposed in all of the V1–V2 pairs at 3.10 Å and in all at 3.16 Å.", "This is the lowest state found from 13 collinear starts. The list's distances and energies, per V, are from rougher runs with fewer k-points, on the structure relaxed from parallel spins. With the two compared states relaxed and with the full k-points, this state lies 33 meV per V below parallel spins. The list leaves out further states, from +3.4 up.", "The electrons with a U may settle in several states, and this is the lowest that a search found in this cell. The orbitals with a U have less symmetry than the starting structure, and the atoms were free to follow. A run that starts from free atoms' orbitals, with high parallel spins, ends instead in another insulating state. That lies 6 meV per atom above the lowest state that a search of the orbitals finds, with both on a starting guess that a learned potential had relaxed and DFT hadn't."]}}